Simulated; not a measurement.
{"step": "C–H + H₂O → C–OH + H₂", "site": "a dangling bond on C, backed by three Si", "place": "0.8 Å into the 4H-SiC from interface 2, the C face, (000-1), of 4H-SiC under SiO₂", "stack": "SiO₂ on the polar faces of 4H-SiC", "series": ["water at one passivated site (at H186, a dangling bond on C, backed by three Si) in a stack of SiO₂ on the polar faces of 4H-SiC, by the passivant", "the step X–H + H₂O → X–OH + H₂ (X is the site's own atom), at the dangling bonds in a stack of SiO₂ on the polar faces of 4H-SiC"], "model": "The clean cell has 282 atoms and is 11.1 × 11.1 Å in the plane. It repeats 15 Å of 4H-SiC and 11 Å of amorphous SiO₂, with no vacuum. In the plane the 4H-SiC has r²SCAN's lattice constant (a = 3.078 Å). The film is one small, fully bonded network of about 2.2 g/cm³, which stands in for the glass. Interface 1 has 11 Si–O bonds to the film, with one C adatom on three Si. Interface 2 has eight C–Si and three C–O bonds to the film. The cell is one of 48 networks that were annealed by switching bonds under a model of springs, with eight H atoms on chosen sorts of site. The learned potential PET-MAD relaxed the lowest, and r²SCAN chose among eight for a low energy, a clean gap, a small field in the channel and a usual density. The cell was aged until 47 anneals and pushes with PET-MAD proposed nothing that r²SCAN put 0.01 eV lower. r²SCAN then relaxed its atoms and its period. A real interface has many local structures, and this is only one.", "method": "Plane-wave PAW DFT in our DFT code, with waves that fade out about a cutoff of 510 eV and end at 561, the one k-point (¼, ¼, ¼) and 0.01 eV of Gaussian smearing. A model of springs sketched routes for this step, with its possible partners and the sides from which they meet. PET-MAD and another learned potential followed those, and proposed 4 routes. The meta-GGA r²SCAN took a single point at each one's top, and relaxed the ends of each, with all atoms free in a fixed lattice. It ran a climbing-image nudged elastic band of five inner images on 3 of them, and the one with about the lowest top is given, with a preference for the named bonds and for low ends. The screened hybrid HSE06 then relaxed that route's ends and band again. The values in the double range-separated hybrid HISS are single points on HSE06's structures. The values in r²SCAN+rVV10 and the GGA RPBE are single points on r²SCAN's structures. The periodic images of each stage's fitted dipole are removed by this study's own model of layered dielectrics. Every functional's start, top and end were solved with a search for lower electronic states. This is one step at one site of one model, and another mechanism can be lower. The energies have no vibrations, tunnelling or temperature.", "known_errors": "Against 10 measured activation energies of H₂'s reaction with dangling bonds and of the H's loss, with zero-point terms, HSE06 was 0.35 eV off on average (16% of their size). That missed our marks, but beat predicting no change between like cases. The others' mean misses were: HISS 0.36 eV (17%), r²SCAN 0.39 eV (18%). At the Si and Ge of a channel, its barriers counted from H₂ in the gas were on average 0.33 eV too low (21%), and its energies to free an H atom 0.48 eV too high (18%). Some of the measured barriers count from H₂ dissolved in the oxide, which could move that first error by 0.1 eV (6%) either way. Those are all in Si, SiGe, SiC or SiO₂, and no other material's, passivant's or step's energy was checked. In 162 cases drawn at random, a wider search from another seed found a top over 0.1 eV lower in r²SCAN for 11, by up to 1.05 eV (65% of its barrier). In 124 cases, VASP's r²SCAN barrier on the same structures differed by 0.01 eV on average (0.9%).", "notes": ["In HSE06 the program warned that an end may lie above its minimum, which would make the barrier from it too low.", "In r²SCAN another route's start, with the reactants placed otherwise, lies 0.11 eV under this one's, so the barrier from there is that much higher."], "conventions": "The reaction energy is the end's less the start's. Each is this route's own local minimum, with the reactants or the products side by side, and their lowest form can lie well under it. Atoms keep their numbers in the clean stack, but for added ones and the site's own H, which follow those, and z runs across the layers. Each near atom is given in one periodic image, so a bond may cross the cell's edge. An IAO charge is an atom's charge in our DFT code's intrinsic atomic orbitals.", "bonds_in_HSE06": {"broken": ["C12–H283", "O284–H286"], "formed": ["C12–O284", "H283–H286"]}, "barrier_eV": {"HSE06": 6.2, "HISS": 6.51, "r²SCAN": 6.02, "r²SCAN+rVV10": 5.98, "RPBE": 5.93}, "reverse_barrier_eV": {"HSE06": 3.86, "HISS": 4.09, "r²SCAN": 3.67, "r²SCAN+rVV10": 3.65, "RPBE": 3.69}, "reaction_energy_eV": {"HSE06": 2.34, "HISS": 2.43, "r²SCAN": 2.36, "r²SCAN+rVV10": 2.33, "RPBE": 2.25}, "eV over the neutral passivated site alone and H₂O in the gas": {"start": {"HSE06": 0.14, "HISS": 0.06, "r²SCAN": -0.07, "r²SCAN+rVV10": -0.29, "RPBE": 0.62}, "top": {"HSE06": 6.34, "HISS": 6.57, "r²SCAN": 5.95, "r²SCAN+rVV10": 5.69, "RPBE": 6.55}, "end": {"HSE06": 2.48, "HISS": 2.48, "r²SCAN": 2.28, "r²SCAN+rVV10": 2.04, "RPBE": 2.87}}, "agreement_of_the_functionals": {"spread_of_the_barrier": "0.58 eV, or 9% of HSE06's barrier", "all_give_the_reaction_energy_one_sign": true}, "paths": {"HSE06": {"distance_along_it_angstrom": [0.0, 2.15, 7.08, 11.1, 13.85, 18.55, 21.83], "uncorrected_energy_eV": [0.0, 0.17, 0.12, 2.72, 6.2, 3.17, 2.34], "lengths_angstrom": {"C12–H283": [1.09, 1.09, 1.09, 1.08, 1.62, 4.32, 5.88], "C12–O284": [6.42, 5.93, 5.25, 2.81, 2.19, 1.43, 1.43], "H283–H286": [5.43, 4.36, 3.41, 1.91, 0.79, 0.73, 0.74], "O284–H286": [0.96, 0.96, 0.97, 0.97, 1.92, 3.84, 5.49]}}, "r²SCAN": {"distance_along_it_angstrom": [0.0, 2.51, 7.45, 11.49, 14.24, 18.95, 22.17], "uncorrected_energy_eV": [0.0, 0.21, 0.12, 2.76, 6.02, 3.16, 2.35], "lengths_angstrom": {"C12–H283": [1.09, 1.09, 1.09, 1.08, 1.59, 4.43, 5.86], "C12–O284": [6.53, 5.74, 5.27, 2.82, 2.21, 1.45, 1.45], "H283–H286": [5.35, 4.39, 3.49, 1.97, 0.79, 0.73, 0.74], "O284–H286": [0.96, 0.96, 0.98, 0.97, 2.0, 3.92, 5.42]}}}, "hydrogen's_vibrations_in_r²SCAN": {"moving_atoms_with_all_others_held": ["H283", "H286"], "harmonic_modes_per_cm": {"start": [440, 948, 970, 1119, 2965, 3665], "top": [427, 628, 725, 938, 1029, 3421], "end": ["27i", 165, 243, 262, 336, 4423]}, "note": "The top's unstable mode needs atoms that are held here, so it isn't among these, and the top's zero-point term keeps a mode too many.", "zero_point_energy_to_add_eV": {"barrier": {"H": -0.182, "D": -0.129}, "reverse_barrier": {"H": 0.108, "D": 0.076}, "reaction_energy": {"H": -0.29, "D": -0.205}}}, "rates": {"about": "Estimates as (kT/h) exp(−barrier/kT), with any zero-point term above, and with no entropy or tunnelling. They are for atoms that already lie as at that end, so the supply of a reactant isn't in them. A barrier under 0.15 eV has none, nor has a path with no top between its ends, or an end that is held or that lies over a dip. The isotope ratio is from the harmonic partition functions of the modes above. An error of 0.1 eV is a factor of 18 at 125 °C, and of 6 at 400 °C.", "forward at 125 °C": {"log10_per_second": {"HSE06": -63.3, "HISS": -67.2, "r²SCAN": -61.0, "r²SCAN+rVV10": -60.5, "RPBE": -59.8}, "spread_in_decades": 7.4, "rate_over_that_with_D_for_every_moving_H": 4.0}, "forward at 400 °C": {"log10_per_second": {"HSE06": -31.9, "HISS": -34.2, "r²SCAN": -30.6, "r²SCAN+rVV10": -30.3, "RPBE": -29.9}, "spread_in_decades": 4.3, "rate_over_that_with_D_for_every_moving_H": 2.0}, "reverse at 125 °C": {"log10_per_second": {"HSE06": -37.3, "HISS": -40.2, "r²SCAN": -34.9, "r²SCAN+rVV10": -34.6, "RPBE": -35.2}, "spread_in_decades": 5.6, "rate_over_that_with_D_for_every_moving_H": 0.9}, "reverse at 400 °C": {"log10_per_second": {"HSE06": -16.6, "HISS": -18.3, "r²SCAN": -15.1, "r²SCAN+rVV10": -15.0, "RPBE": -15.3}, "spread_in_decades": 3.3, "rate_over_that_with_D_for_every_moving_H": 1.1}}, "electrons_in_HSE06": {"gap of 4H-SiC, eV": 3.13, "start": {"iao_charges": {"H283": 0.21, "O284": -0.79, "H285": 0.38, "H286": 0.38, "C12": -1.0}, "localised orbitals over the valence edge of 4H-SiC": [{"eV": -1.5, "spin": "both", "filling": 1.0, "largest_shares": {"O284": 0.26}}]}, "top": {"iao_charges": {"H283": -0.03, "O284": -0.8, "H285": 0.37, "H286": 0.16, "C12": -0.58}, "localised orbitals over the valence edge of 4H-SiC": [{"eV": 2.24, "spin": "both", "filling": 0.0, "largest_shares": {"C12": 0.47, "H286": 0.08}}]}, "end": {"iao_charges": {"H283": 0.01, "O284": -0.57, "H285": 0.37, "H286": -0.01, "C12": -0.6}}}, "ends_in_HSE06": {"start": [{"atom": "H283", "bonds_angstrom": {"C12": 1.093}}, {"atom": "O284", "bonds_angstrom": {"H285": 0.959, "H286": 0.96}, "bond_angles_degrees": [106.1]}, {"atom": "H285", "bonds_angstrom": {"O284": 0.959}}, {"atom": "H286", "bonds_angstrom": {"O284": 0.96}}, {"atom": "C12", "bonds_angstrom": {"H283": 1.093, "Si27": 1.859, "Si26": 1.867, "Si29": 1.868}, "bond_angles_degrees": [106.5, 106.8, 107.4, 111.2, 111.6, 112.9]}], "end": [{"atom": "H283", "bonds_angstrom": {"H286": 0.743}}, {"atom": "O284", "bonds_angstrom": {"H285": 0.975, "C12": 1.432}, "bond_angles_degrees": [109.7]}, {"atom": "H285", "bonds_angstrom": {"O284": 0.975}}, {"atom": "H286", "bonds_angstrom": {"H283": 0.743}}, {"atom": "C12", "bonds_angstrom": {"O284": 1.432, "Si27": 1.861, "Si29": 1.884, "Si26": 1.887}, "bond_angles_degrees": [92.3, 109.3, 112.1, 112.6, 113.0, 115.8]}]}, "near_atoms_in_HSE06_angstrom": {"start": {"H286": [-3.78, 1.69, -3.73], "H283": [-0.72, 0.49, 0.59], "O233": [0.98, 0.68, -0.82], "H285": [-4.73, 1.84, -2.53], "O284": [-4.34, 2.32, -3.27], "C12": [-0.69, 0.47, 1.68], "Si204": [2.13, -0.29, -0.25], "O262": [1.49, -1.72, -0.8], "O228": [-1.25, -1.76, -0.81], "Si29": [1.04, 0.98, 2.17], "Si210": [0.43, 1.56, -2.04], "Si26": [-1.12, -1.26, 2.23], "O252": [-0.68, 0.72, -2.9], "O237": [-2.81, 0.16, -0.74], "Si209": [-2.75, -1.4, -0.32], "O263": [-0.4, 2.67, -1.25], "Si27": [-1.96, 1.7, 2.27], "Si213": [-1.52, 3.33, -0.32], "Si206": [-3.68, 1.36, -0.14], "C5": [-1.48, 3.38, 1.56], "O266": [-2.99, 2.72, -0.66], "C11": [-3.68, 1.21, 1.68], "C44": [1.04, 0.97, 4.09], "Si197": [-1.14, 0.81, -4.45], "O254": [-0.34, -0.39, -5.13], "O251": [-5.18, 1.29, -0.73], "O239": [-2.7, 0.67, -4.95], "O265": [4.01, 0.97, -3.8], "O231": [-4.13, -3.28, -3.34], "O243": [-5.42, -0.95, -3.04], "H189": [-0.41, -4.01, -5.43], "Si217": [-3.73, 0.34, -6.19], "O221": [-5.13, 0.03, -5.47], "O269": [-5.19, 4.26, -5.04]}, "top, those over 0.1 Å from the start": {"H286": [0.0, 0.0, 0.0], "H283": [-0.26, -0.4, 0.63], "O233": [1.07, 0.79, -0.96], "H285": [-1.49, 0.83, -0.55], "O284": [-1.21, 1.5, 0.1], "C12": [-0.7, 0.44, 1.94], "O262": [1.4, -1.69, -0.85], "O228": [-1.36, -1.83, -0.87], "Si210": [0.47, 1.68, -2.19], "Si26": [-1.19, -1.35, 2.26], "O237": [-3.02, 0.07, -0.87], "Si209": [-2.85, -1.46, -0.37], "O263": [-0.32, 2.94, -1.62], "Si27": [-2.01, 1.75, 2.19], "Si213": [-1.48, 3.15, -0.41], "Si206": [-3.73, 1.4, -0.27], "O266": [-3.05, 2.74, -0.85], "O251": [-5.24, 1.35, -0.8], "O265": [4.12, 1.0, -3.85], "O269": [-5.06, 4.11, -4.97]}, "end, those over 0.1 Å from the start": {"H286": [-1.52, -2.63, -3.98], "H283": [-1.2, -2.43, -3.34], "O233": [1.06, 0.74, -0.88], "H285": [-0.33, 0.57, -0.21], "O284": [-1.1, 0.71, 0.36], "Si210": [0.49, 1.63, -2.13], "O237": [-3.15, 0.02, -0.94], "O263": [-0.32, 2.77, -1.35], "O266": [-2.91, 2.64, -0.77], "O251": [-5.21, 1.46, -0.75], "O269": [-5.06, 4.12, -4.96]}}, "other_routes_in_r²SCAN": ["Its top lies 0.00 eV over the given one's, and in it Si213–O284 also breaks.", "Its top lies 0.14 eV over the given one's."], "run_times": ["r²SCAN relaxation in our DFT code (282 atoms): 48 s on 16 vCPUs (AMD EPYC).", "r²SCAN single point with a search for lower states in our DFT code, 4 runs (282 to 285 atoms): 100 to 160 s each on 16 vCPUs (AMD EPYC).", "sketches of the reaction's routes from a model of springs: 5 s on 2 vCPUs (AMD EPYC).", "searches for saddles and their ends with a learned potential, and not DFT (285 atoms): 178 s on one shared H100.", "r²SCAN single point in our DFT code, 4 runs (285 atoms): 35 to 153 s each on 16 vCPUs (AMD EPYC, AMD EPYC 9755, Intel Xeon).", "r²SCAN relaxation of a reaction's end in our DFT code, 8 runs (285 atoms): 98 to 662 s each on 16 vCPUs (AMD EPYC, Intel Xeon, Intel Xeon 6975P-C).", "search of the reaction's routes with the learned potential PET-MAD (285 atoms): 1,282 s on 16 vCPUs (AMD EPYC).", "r²SCAN elastic band in our DFT code, 3 runs (285 atoms): 663 to 3,206 s each on 16 vCPUs (AMD EPYC, Intel Xeon).", "HSE06 relaxation in our DFT code (282 atoms): 221 s on 16 vCPUs (AMD EPYC).", "HSE06 single point with a search for lower states in our DFT code (282 atoms): 29 s on one H200.", "HSE06 relaxation of a reaction's end in our DFT code, 2 runs (285 atoms): 15 to 16 s each on one H100.", "HSE06 elastic band in our DFT code (285 atoms): 176 s on one H100.", "HSE06 single point with a search for lower states in our DFT code, 3 runs (285 atoms): 30 to 31 s each on one H100.", "HISS single point with a search for lower states in our DFT code, 3 runs (285 atoms): 45 to 48 s each on one H100.", "HISS single point with a search for lower states in our DFT code (282 atoms): 53 s on one H200.", "RPBE single point with a search for lower states in our DFT code, 4 runs (282 to 285 atoms): 79 to 92 s each on 16 vCPUs (AMD EPYC, Intel Xeon).", "r²SCAN+rVV10 single point with a search for lower states in our DFT code, 4 runs (282 to 285 atoms): 80 to 232 s each on 16 vCPUs (AMD EPYC, Intel Xeon, Intel Xeon 6975P-C).", "r²SCAN displacements of hydrogen in our DFT code, 3 runs (285 atoms): 228 to 366 s each on 16 vCPUs (AMD EPYC, Intel Xeon 6975P-C)."]}